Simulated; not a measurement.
{"step": "(CH3)2NNH2* → N(CH3)2* + NH2*", "covered_by": "PhEt*, 3 in the cell, or 1.7 a nm²", "abbreviations": {"PhEt": "ethylbenzene, C8H10"}, "face": "Mo(110)", "about": "Part of a network of reactions for the thermal atomic layer deposition of Mo on itself. The slab was cut from the crystal at rev-vdW-DF2's lattice (a = 3.149 Å), and is 6.7 Å thick, with its lowest 50% of atoms held. In rev-vdW-DF2's tests of this slab with Cl, CO and an adatom, a finer k-mesh than the energies' moved an energy of adsorption by up to 0.03 eV (1.5%), a wider cell (where the site was the same) by 0.02 eV (0.8%), and more held layers by 0.02 eV (0.9%), where the percentages are of those energies' mean size. ", "method": "Plane-wave PAW DFT in our DFT code. rev-vdW-DF2 made the structures and vibrations, from starts that learned potentials proposed, and r²SCAN+rVV10, optB88-vdW and RPBE are single points on those structures. optB88-vdW is close kin to rev-vdW-DF2, so their agreement shows little. RPBE has no dispersion, so it binds large fragments too weakly, to the slab and to each other. A star marks what is adsorbed. Energies are electronic, with no zero-point energy unless they say so. PET-MAD ran with D3 dispersion. The slab is Mo100, with its lowest 50 atoms held, in a cell of 1.75 nm² by 25 Å, with a dipole correction. Its k-mesh is 2×2 shifted for structures and 3×3 for energies, which are extrapolated from a Gaussian smearing of 0.2 eV. Each energy had a search for lower electronic states. rev-vdW-DF2's also tested for a magnet, and the other methods have spin only where it found one. In a bond or a structure the slab's atoms are marked (s) and the layer's (l), and z is from the slab's highest atom under the layer alone. Atoms count as bonded within 1.22 times the sum of their covalent radii plus 0.1 Å, and hollows of different stacking aren't told apart. Wavenumbers are with the slab held still, so by the reduced mass the stretch of a bond to one of its atoms is too low, by up to about half where that atom is much the lighter. The layer is held still too, so the stretch of a heavy atom's bond to one of its light atoms can be several times too low. The layer's copies are spectators, and whatever the equation names is added to them. Every structure has that same count, which stay whole on the slab but are arranged anew, and its energy is taken against the layer alone, as its own search arranged it, which needn't be the lowest way. What is added can squeeze the spectators into the rest of a small cell, which can cost more than on a wide face at this coverage. Only a metal atom that is added, bare or in a complex, may bond to spectators, and not if one of its ligands is their like. Any other bond to one counts as another species, and so as another step. Whether such a layer would form, or last at a process's temperature, isn't tested here. Each reactant and product is at its lowest found, in a cell of its own with the whole layer.", "the_layer_alone_in_rev-vdW-DF2": {"copies_by_their_bonds": {"C to 1 Mo (×3); C to 2 Mo (×2); C to 3 Mo": 3}}, "search": "The learned potential PET-MAD began 18 scans and 40 guesses with the bonds half made, tried tops in 112 further arrangements of the spectators, and refined the lowest. DFT tried 2 of its lowest paths, and a lower one may exist. Moves between sites, of the spectators too, are taken to be faster than the step.", "known_errors": ["Against 15 barriers of small molecules on Ru, Rh, Ir and NiAl, derived from measurements (three are those of functionals that match molecular beams, one of them RPBE), the mean absolute error was 0.41 eV (46% of the mean size) in rev-vdW-DF2, 0.50 (55%) in r²SCAN+rVV10, 0.35 (39%) in optB88-vdW and 0.16 (18%) in RPBE. On average rev-vdW-DF2 put the 7 from the gas 0.56 eV (77%) too low, the 5 splittings on the surface 0.29 eV (31%) too low and the 3 recombinations 0.28 eV (22%) too high. In rev-vdW-DF2, 29 differences between them of over 0.2 eV (0.87 on average) were 58% off, and 86% had the right sign. So rev-vdW-DF2 missed our pass mark (0.2 eV and 25%, with differences under 50% off and 85% right in sign). RPBE met it. Trends between faces are barely tested. No measured case had a halogen, a precursor or a large ligand, or was on Mo or a silicide.", "That check is of clean faces. Among spectators only two values were checked, water's binding among O on Ru and CO's barrier to burning among O on Rh (with 0.44 of a layer, against the measured 0.5), and the mean absolute error was 0.18 eV (20% of the mean size) in rev-vdW-DF2, 0.33 (37%) in r²SCAN+rVV10, 0.18 (21%) in optB88-vdW and 0.27 (30%) in RPBE. These are too few for a pass.", "A lower arrangement may exist. A fragment that is no step's reactant has seldom had such a start.", "Of 161 random states and tops on covered faces, a search twice as long from another seed found one lower by over 0.1 eV for 29 (18%), by 1.12 eV at most, and only a higher one for 25. It found one for 1 of the 2 that had none.", "In 14 random cases with no spin in the narrower cells, VASP's r²SCAN+rVV10 gave the saddles' heights over their two ends within 0.008 eV of this program's on average (1.0% of their mean size), and 0.04 eV at worst."], "outcome": "The top is a saddle that was converged on DFT's forces, with a negative curvature along its mode. DFT relaxations from its two sides gave the structures before and after it. Those could stop at 0.05 eV/Å, so either may be a shelf and no true minimum.", "top_above_the_reactants_eV": {"covered": {"rev-vdW-DF2": 0.4, "r²SCAN+rVV10": 0.51, "optB88-vdW": 0.37, "RPBE": 0.48, "range": "0.14 eV, 32% of their mean size (0.14 eV without RPBE)"}, "clean": {"rev-vdW-DF2": 0.34, "r²SCAN+rVV10": 0.45, "optB88-vdW": 0.29, "RPBE": 0.32}}, "top_above_the_free_molecule_eV": {"covered": {"rev-vdW-DF2": -0.9, "r²SCAN+rVV10": -0.92, "optB88-vdW": -1.02, "RPBE": 0.6, "range": "1.62 eV, 188% of their mean size (0.12 eV without RPBE)", "signs": "differ, but only by RPBE's"}, "clean": {"rev-vdW-DF2": -1.44, "r²SCAN+rVV10": -1.52, "optB88-vdW": -1.51, "RPBE": -0.29}}, "rise_of_the_top_from_the_clean_face_eV": {"rev-vdW-DF2": 0.54, "r²SCAN+rVV10": 0.6, "optB88-vdW": 0.49, "RPBE": 0.89, "range": "0.40 eV, 63% of their mean size (0.11 eV without RPBE)", "signs": "agree"}, "rates": {"about": "By transition-state theory, at kT/h over the highest in free energy of the top and the two sides, with no tunnelling, diffusion or count of equivalent paths. Where two fragments meet, a constant is per site, and is to be multiplied by both coverages. The adsorbate's atoms vibrate harmonically on a rigid slab, with imaginary modes and those under 50 cm⁻¹ raised to that, which understates the entropy of what is loosely bound. They leave out the layer's own vibrations and the entropy of its arrangements. The products apart have no energy here, so no rise to them is counted.", "°C": [200, 300, 400], "forward": {"rev-vdW-DF2_zero_point_change_to_the_top_eV": -0.1, "rev-vdW-DF2_prefactor_over_the_top_at_300_°C_per_s": "1.6e+13", "log10_rate_constant_per_s": {"rev-vdW-DF2": [9.8, 10.5, 11.0], "r²SCAN+rVV10": [8.7, 9.6, 10.2], "optB88-vdW": [10.2, 10.8, 11.3], "RPBE": [9.1, 9.9, 10.5], "range": [1.5, 1.2, 1.1], "range_without_RPBE": [1.5, 1.2, 1.1]}}, "from_the_gas": {"about": "Of an ideal gas that is trapped at every collision, and then either leaves or takes this step, on 15 sites a nm². It assumes a free way to where the path begins, which may be a ready hole in the layer, so the real chance may be orders of magnitude lower.", "collisions_per_site_and_s_at_10_Pa": [10000.0, 9500.0, 8700.0], "log10_chance_per_collision_if_the_way_in_is_free": {"rev-vdW-DF2": [0.0, 0.0, 0.0], "r²SCAN+rVV10": [0.0, 0.0, 0.0], "optB88-vdW": [0.0, 0.0, 0.0], "RPBE": [-10.9, -9.7, -8.8], "range": [10.9, 9.7, 8.8], "range_without_RPBE": [0.0, 0.0, 0.0]}}}, "in_rev-vdW-DF2": {"apart": {"(CH3)2NNH2*": "N to 1 Mo (×2)", "NH2*": "N to 2 Mo"}, "along_the_path": {"before": {"eV_against_the_top_on_the_structures_mesh": -0.29, "parting_N5–N10_Å": 1.48, "bonded": "N to 1 Mo (×2)"}, "top": {"eV_against_the_top_on_the_structures_mesh": 0.0, "parting_N5–N10_Å": 1.8, "bonded": "N to 1 Mo (×2)"}, "after": {"eV_against_the_top_on_the_structures_mesh": -2.46, "parting_N5–N10_Å": 2.98, "bonded": "N to 2 Mo (×2)"}}, "at_the_top": {"bonds_to_the_slab_Å": {"N5–Mo(s)": [2.26], "N10–Mo(s)": [2.15]}, "own_bonds_Å": {"C1–N5": 1.47, "N5–C6": 1.47, "N5–N10": 1.8}, "bader_charge_e": -0.24, "bader_charges_e": {"C1": 0.29, "N5": -0.78, "C6": 0.29, "N10": -0.83}, "work_function_eV": {"the_layer_alone": 3.58, "with_it": 3.19}, "wavenumbers_cm-1": "560i 64 98 110 192 205 269 280 320 335 439 473 488 860 863 927 985 1055 1103 1138 1173 1354 1370 1397 1402 1416 1423 1437 2846 2863 2911 2944 2981 2986 3280 3386", "to_the_nearest_spectators_Å": ["H8–H(l) 2.25", "H12–H(l) 2.47", "H11–H(l) 3.72"], "structure_Å": "C1 0.00 0.00 2.95; H2 0.45 -0.84 2.39; H3 0.45 0.05 3.96; H4 -1.08 -0.21 3.05; N5 0.19 1.26 2.22; C6 -0.19 2.39 3.07; H7 0.31 2.33 4.06; H8 0.09 3.33 2.55; H9 -1.28 2.39 3.21; N10 1.97 1.39 2.02; H11 2.17 2.25 2.54; H12 2.29 0.58 2.58; Mo(s) -0.30 1.36 0.01; Mo(s) 2.45 1.33 -0.07; H(l) -0.11 5.56 2.36; H(l) 4.44 -0.62 2.51; H(l) 4.66 5.03 2.42"}}, "notes": ["Some of the clean face's values are from a cell of another width.", "In RPBE the reactant lies above the free molecule at this structure, so barriers and rates from that state mean little there."], "doubts": ["The barrier to getting through the layer from the gas has no estimate here, and may be what limits this step."], "run_times": ["a search for a fragment's layers with the learned potential PET-MAD (226 atoms): 3,383 s on 16 vCPUs (AMD EPYC).", "anneals by molecular dynamics, and relaxations with a learned potential, and not DFT (154 atoms): 136 s on one shared H100.", "relaxations with a learned potential, and not DFT (154 atoms): 2 s on one shared H100.", "rev-vdW-DF2 relaxation of a slab in our DFT code, 5 runs (154 atoms): 256 to 524 s each on 16 vCPUs (AMD EPYC).", "a run of our DFT code that needed more memory, 2 runs (154 to 166 atoms): 186 to 900 s each on 16 vCPUs (AMD EPYC, Intel Xeon).", "rev-vdW-DF2 single point on a slab in our DFT code, with a search for lower electronic states, 2 runs (154 to 166 atoms): 259 to 300 s each on 32 vCPUs (AMD EPYC).", "a search for a fragment's poses with the learned potential PET-MAD (112 atoms): 461 s on 16 vCPUs (AMD EPYC).", "a search for a step's saddles with the learned potential PET-MAD, 2 runs (112 to 166 atoms): 1,146 to 3,406 s each on 16 vCPUs (AMD EPYC, Intel Xeon).", "a search for a fragment's poses among spectators with the learned potential PET-MAD (166 atoms): 622 s on 16 vCPUs (AMD EPYC).", "rev-vdW-DF2 search for a saddle and its ends in our DFT code, with the learned potential PET-MAD choosing the steps (166 atoms): 9,758 s on 16 vCPUs (Intel Xeon).", "rev-vdW-DF2 single point on a slab in our DFT code, with a search for lower electronic states, 2 runs (154 atoms): 61 to 548 s each on 16 vCPUs (AMD EPYC).", "r²SCAN+rVV10 single point on a slab in our DFT code, with a search for lower electronic states, 2 runs (154 to 166 atoms): 309 to 332 s each on 16 vCPUs (AMD EPYC).", "optB88-vdW single point on a slab in our DFT code, with a search for lower electronic states, 2 runs (154 to 166 atoms): 117 to 133 s each on 16 vCPUs (AMD EPYC).", "RPBE single point on a slab in our DFT code, with a search for lower electronic states, 2 runs (154 to 166 atoms): 88 to 113 s each on 16 vCPUs (AMD EPYC).", "rev-vdW-DF2 force constants of an adsorbate by finite differences in our DFT code, 2 runs (166 atoms): 1,252 to 1,442 s each on 16 vCPUs (AMD EPYC)."]}